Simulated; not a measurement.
{"formula": "V3W3Ge2", "space_group": "R32", "property": "electric field gradients and quadrupole couplings", "method": {"name": "r²SCAN", "program": "dft", "known_error": "In our tests on 74 crystals, 83 quadrupole couplings of various elements lay typically 10% from the measured ones, and within 25% four times in five, though small ones can be far off."}, "notes": ["The gradients are for atoms at rest. Vzz is the tensor's principal value of largest size. A coupling is the size of eQVzz/h, for the isotope's tabulated quadrupole moment Q (Stone, IAEA, INDC(NDS)-0833, 2021).", "Spin–orbit coupling is left out, which can move the gradients at and beside W. In our tests it moved some heavy elements' by next to nothing, and Bi's in Bi₂Se₃ by over half.", "We haven't compared a gradient at W with measurement, so the known error doesn't cover it."], "caution": "Some of these results are doubtful; see the notes after them.", "structure": {"cell": {"a": 6.856, "c": 8.37}, "sites": [["V", "9d", 0.2542, 0, 0], ["W", "9e", 0.753, 0, 0.5], ["Ge", "6c", 0, 0, 0.2397]], "relaxed_in": "r²SCAN", "starting_structure": "a guess, made by putting other elements into a structure that a learned potential had relaxed, and scaling its cell"}, "values": {"sites": {"V": {"Vzz_1e21_V_per_m2": -2.48, "asymmetry": 0.04, "Vzz_axis": "at 13° to its shortest bond (to W)", "isotope": "51V", "quadrupole_coupling_size_MHz": 3.12, "highest_NQR_line_MHz": 0.668}, "W": {"Vzz_1e21_V_per_m2": 7.88, "asymmetry": 0.17}, "Ge": {"Vzz_1e21_V_per_m2": 0.52, "asymmetry": 0.0, "isotope": "73Ge", "quadrupole_coupling_size_MHz": 2.47, "highest_NQR_line_MHz": 0.411}}}, "ground_state": {"method": "r²SCAN", "program": "dft", "energy_above_hull_meV_per_atom": 32, "magnetic_order": "none"}, "notes_on_the_results": {"notes": ["Among the atoms of V, Vzz lies along 3 different directions.", "By Löwdin's projections, V's d orbitals hold 4.03 electrons, and dxy + dx²−y² − (dxz + dyz)/2 − dz² is −0.11, with z along the axis of Vzz. These counts move charge from anions to cations, so they compare only between sites with like neighbours, and to about 0.03 electron. A positive imbalance makes Vzz more positive, but uneven p orbitals, which aren't counted, often outweigh it.", "At W and Ge, a coarser mesh of k-points may change the gradient by up to a quarter, or by 0.04 × 10²¹ V/m² where it is small."]}, "run_times": {"this_property": ["r²SCAN single point with electric field gradients, 2 runs (8 atoms): 16 s (2,048 k-points) and 25 s (3,456 k-points) on 16 vCPUs (AMD EPYC).", "r²SCAN single point (8 atoms, 864 k-points): 36 s on 4 vCPUs (AMD EPYC).", "Together these used 13 vCPU-minutes."]}}